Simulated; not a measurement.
{"formula": "PaCl4F", "space_group": "I4/m", "property": "band gap", "method": {"name": "HSE06, without phonons or spin–orbit coupling, but for the values that name the coupling", "program": "dft", "known_error": "In our three tests on gaps that end in an empty f level, HSE06 without spin–orbit coupling lay 0 to 1.1 eV above the measured optical gap."}, "notes": ["HSE06's band edges were sought on its k-mesh, at points where the ground state's bands lie at or near their edges, and where its own levels pointed to a narrower gap. So a place that symmetry doesn't fix is usually taken from those bands, and is only rough.", "The change that spin–orbit coupling makes to the gap is from HSE06 made self-consistent with it.", "Coordinates of k are in the reciprocal axes of the conventional cell.", "The remaining notes are on the crystal's structure and ground state.", "Few compounds of Pa have been made, so a missing competing phase is likelier than usual."], "structure": {"cell": {"a": 8.584, "c": 4.516}, "sites": [["Pa", "2a", 0, 0, 0], ["Cl", "8h", 0.0797, 0.2799, 0], ["F", "2b", 0, 0, 0.5]], "relaxed_in": "r²SCAN+rVV10", "starting_structure": "a calculated one from the Alexandria database"}, "values": {"band_gap_eV": 3.98, "gap_type": "indirect", "valence_top_at": "near k = (0.03, 0.64, 0)", "conduction_bottom_at": "zone-boundary point k = (0.5, 0, 0.5)", "least_direct_gap_eV": 4.04, "least_direct_gap_at": "near k = (0.03, 0.64, 0)", "band_gap_with_spin_orbit_eV": 3.77, "least_direct_gap_with_spin_orbit_eV": 3.88}, "ground_state": {"method": "r²SCAN+rVV10", "program": "dft", "energy_above_hull_meV_per_atom": 23, "band_gap_eV": 2.64, "band_gap_with_spin_orbit_eV": 2.46, "magnetic_order": "none"}, "run_times": {"this_property": ["HSE06 single point with band energies, 2 runs (6 atoms): 19 s (24 k-points, bands at 2 k-points) and 52 s (81 k-points, bands at 5 k-points) on 16 vCPUs (AMD EPYC).", "HSE06+SOC single point with band energies (6 atoms, 24 k-points, bands at 2 k-points): 58 s on 16 vCPUs (AMD EPYC).", "Together these used 34 vCPU-minutes."]}}